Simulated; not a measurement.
{"formula": "Sc2Cu2Ga", "space_group": "Immm", "property": "electric field gradients and quadrupole couplings", "method": {"name": "r²SCAN", "program": "dft", "known_error": "In our tests on 74 crystals, none a known magnet or with a U, 83 quadrupole couplings lay typically 10% from the measured ones, but small ones can be far off, and in four salts with nearly degenerate d orbitals Fe's Mössbauer splittings were mostly 1.6 to 3 times too large."}, "notes": ["The gradients are for atoms at rest. Vzz is the tensor's principal value of largest size. A coupling is the size of eQVzz/h, for the isotope's tabulated quadrupole moment Q (Stone, IAEA, INDC(NDS)-0833, 2021).", "The gradients are those of the magnetic state, whose order, uneven filling of the orbitals or slight distortion can give a site a gradient or an asymmetry that the structure's symmetry forbids. Where it makes a site's atoms differ, the largest is given. An NQR line leaves out the hyperfine field of that order, which would split it."], "caution": "Some of these results are doubtful; see the notes after them.", "values": {"sites": {"Sc": {"Vzz_1e21_V_per_m2": 0.76, "asymmetry": 0.01, "isotope": "45Sc", "quadrupole_coupling_size_MHz": 4.02, "highest_NQR_line_MHz": 0.862}, "Cu": {"Vzz_1e21_V_per_m2": 4.63, "asymmetry": 0.24, "Vzz_axis": "along c", "isotope": "63Cu", "quadrupole_coupling_size_MHz": 24.7, "highest_NQR_line_MHz": 12.4}, "Ga": {"Vzz_1e21_V_per_m2": 4.84, "asymmetry": 0.12, "isotope": "69Ga", "quadrupole_coupling_size_MHz": 20.0, "highest_NQR_line_MHz": 10.0}}}, "structure": {"cell": {"a": 4.081, "b": 5.145, "c": 8.014}, "sites": [["Sc", "4i", 0, 0, 0.3001], ["Cu", "4g", 0, 0.2681, 0], ["Ga", "2b", 0, 0.5, 0.5]], "relaxed_in": "r²SCAN", "starting_structure": "a calculated one from the Alexandria database"}, "ground_state": {"method": "r²SCAN", "program": "dft", "energy_above_hull_meV_per_atom": 42, "magnetic_order": "ferromagnetic", "kind_of_order_is_decided_in_this_method": false}, "notes_on_the_results": {"notes": ["By Löwdin's projections, Cu's d orbitals hold 9.69 electrons, and dxy + dx²−y² − (dxz + dyz)/2 − dz² is +0.01, with z along the axis of Vzz. These counts move charge from anions to cations, so they compare only between sites with like neighbours, and to about 0.03 electron. A positive imbalance makes Vzz more positive, but uneven p orbitals, which aren't counted, often outweigh it.", "At Sc and Ga, a coarser mesh of k-points may change the gradient by up to a quarter, or by 0.04 × 10²¹ V/m² where it is small.", "The remaining notes are on the crystal's structure and ground state.", "The magnetic order is undecided, since the lowest states are too close to rank with confidence. DFT often gives a metal weak moments that the real one lacks, so this one's may not be real."]}, "run_times": {"this_property": ["r²SCAN single point with electric field gradients, 2 runs (5 atoms, spin-polarised): 60 s (2,400 k-points) and 77 s (4,800 k-points) on 16 vCPUs (Intel Xeon).", "r²SCAN single point (5 atoms, 1,080 k-points, spin-polarised): 1.9 min on 4 vCPUs (Intel Xeon).", "Together these used 44 vCPU-minutes."]}}